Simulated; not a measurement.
{"formula": "Ca4In2Ga", "space_group": "R-3m", "property": "relaxed structure and formation energy", "method": {"name": "r²SCAN", "program": "dft", "known_error": "On alloys and other crystals with few anions or none in our tests, it missed measured formation enthalpies by 0.05 eV per atom and volumes by 1.5% on average. Its competing phases and elements may have used any of our builds. Put on one zero, their energies agreed within 0.13 meV per atom in nine of ten, but about one magnetic run in fifty ended in another state."}, "notes": ["A learned potential took the relaxation's first steps, and DFT finished it. No distortion of lower symmetry was looked for, except any that an order of spins or orbitals brings, so the crystal may be unstable against one.", "The hull is built from a list of measured and predicted phases of these elements, in the same method. Most of those were relaxed by a learned potential and then loosely by DFT, which in a few left the potential's cell as it was.", "The states at the Fermi level are averaged over about 0.1 eV.", "A label such as Ca1 counts that element's sites, in the structure's order.", "The formation energy is relative to fcc Ca, tetragonal In and α-Ga.", "Our list of phases has no other structure of this formula, so none was compared."], "values": {"formation_energy_eV_per_atom": -0.433, "energy_above_hull_meV_per_atom": 93, "cohesive_energy_eV_per_atom": 2.71, "band_gap_eV": 0.0, "states_at_fermi_level_per_eV_per_atom": 0.62, "unenhanced_sommerfeld_coefficient_mJ_per_K2_per_mol_of_atoms": 1.46, "density_g_per_cm3": 3.53, "volume_Å3_per_atom": 30.88, "magnetic_order": "none", "dimensions_of_bonding": 3, "is_polar": false, "nearest_neighbours_Å": {"Ca–In": 3.24, "Ca–Ga": 3.25}, "neighbours": {"Ca1": "4 In (3 at 3.26 and 1 at 3.36 Å), 1 Ga at 3.26 Å and 6 Ca (3 at 3.78 and 3 at 3.82 Å)", "Ca2": "4 In (1 at 3.24 and 3 at 3.27 Å), 3 Ga at 3.25 Å and 6 Ca (3 at 3.74 and 3 at 3.78 Å)", "In": "8 Ca at 3.24 to 3.36 Å", "Ga": "8 Ca (6 at 3.25 and 2 at 3.26 Å) [cube]"}, "shortest_distances_of_other_pairs_Å": {"In–Ga": 3.77}, "lowest_mixture_of_other_formulas": [{"formula": "Ca5InGa2", "space_group": "I4/mcm", "share_of_atoms": 0.571, "formation_energy_eV_per_atom": -0.48, "structure_is_from": "Alexandria"}, {"formula": "CaIn", "space_group": "I4/mmm", "share_of_atoms": 0.429, "formation_energy_eV_per_atom": -0.586, "structure_is_from": "the Materials Project"}], "energy_above_that_mixture_meV_per_atom": 93}, "structure": {"cell": {"a": 5.327, "c": 26.39}, "sites": [["Ca", "6c", 0, 0, 0.1236], ["Ca", "6c", 0, 0, 0.3735], ["In", "6c", 0, 0, 0.2509], ["Ga", "3a", 0, 0, 0]], "relaxed_in": "r²SCAN", "before_relaxation": {"source": "a calculated one from the Alexandria database", "space_group": "R-3m", "cell": {"a": 5.348, "c": 26.487}, "sites": [["Ca", "6c", 0, 0, 0.1243], ["Ca", "6c", 0, 0, 0.3743], ["In", "6c", 0, 0, 0.2511], ["Ga", "3a", 0, 0, 0]]}}, "notes_on_the_results": {"notes": ["No lower state came from starting with parallel or opposed spins."]}, "run_times": {"relaxation_and_ground_state": ["The learned potential PET-MAD, first guess at the structure, which DFT may not use (7 atoms): 9 s on 4 vCPUs (AMD EPYC).", "r²SCAN single point, 9 runs: from 8 s (7 atoms, 200 k-points, light settings) to 32 s (7 atoms, 196 k-points, spin-polarised, light settings) on 4 vCPUs (Intel Xeon), summing to 2.7 min.", "r²SCAN single point, 2 runs (14 atoms, 100 k-points, spin-polarised, light settings): 13 to 20 s each on 16 vCPUs (Intel Xeon).", "r²SCAN relaxation (7 atoms, 196 k-points, 4 steps): 21 s on 4 vCPUs (Intel Xeon).", "r²SCAN single point with band energies (7 atoms, 242 k-points, bands at 150 k-points): 6 s on 16 vCPUs (AMD EPYC).", "Together these used 23 vCPU-minutes."]}}